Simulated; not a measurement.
{"title": "H* + H* → H₂(g), at the two atoms of one dimer (Si–H and Si–H) on H-covered Si(001)-2×1, with one Sb atom just under the site", "sort": "recombinative desorption", "process": "epitaxy on Si from the vapour, or its doping, pretreatment or contamination", "equation": "H* + H* → H₂(g)", "surface": "H-covered Si(001)-2×1, with one Sb atom just under the site: rows of dimers, eight to a cell. Each dangling bond bears H. The site is the two atoms of one dimer (Si and Si), which each bear H. In the equation, * marks a group on the surface.", "series": [{"series": "recombinative desorption, as a guest atom changes (reaction: H* + H* → H₂(g); crystal: Si; face: (001)-2×1; cover of the other sites: H; at the two atoms of one dimer (Si–H and Si–H))", "what_changes": "a guest atom", "here": "with one Sb atom just under the site"}, {"series": "recombinative desorption, as the cover of the other sites changes (reaction: H* + H* → H₂(g); crystal: Si; face: (001)-2×1; a guest atom: with one Sb atom just under the site; at the two atoms of one dimer (Si–H and Si–H))", "what_changes": "the cover of the other sites", "here": "H"}, {"series": "recombinative desorption, as the reaction changes (crystal: Si; face: (001)-2×1; cover of the other sites: H; site: the two atoms of one dimer; a guest atom: with one Sb atom just under the site)", "what_changes": "the reaction", "here": "H* + H* → H₂(g), at the two atoms of one dimer (Si–H and Si–H)"}, {"series": "recombinative desorption, as the site changes (reaction: H* + H* → H₂(g); crystal: Si; face: (001)-2×1; cover of the other sites: H; a guest atom: with one Sb atom just under the site)", "what_changes": "the site", "here": "at the two atoms of one dimer (Si–H and Si–H)"}], "method": {"slab": "The slab has 7 atomic layers, and was built at the bulk's r²SCAN+rVV10 lattice constants. Its lowest two layers are held, as is the underside's ending of H. The top's reconstruction and cover were chosen, and weren't tested against others. For this record DFT relaxed all but the 64 held atoms of the slab's 160 (Si₁₁₁SbH₄₈), in a periodic cell of 15.37 by 15.37 Å at 90° (2.36 nm²) that is 25 Å high.", "dft": "Plane-wave PAW DFT in our DFT code, with a cutoff of 510 eV (around which the plane waves fade out), the single k-point (0.25, 0.25), Gaussian smearing of 0.02 eV and a dipole correction. Each gas is one molecule in a box, at the same cutoff. Structures were converged on r²SCAN+rVV10's own forces, to 0.03 eV/Å unless a doubt says otherwise, by our optimiser, in which a learned potential only chooses the next point. Each energy is then a single point with a search for lower electronic states, magnetic ones included. The values in HSE06-D3(BJ), rev-vdW-DF2 and RPBE are such single points on r²SCAN+rVV10's structures, and not those methods' own minima or saddles. RPBE has no dispersion term, so can put a state that dispersion binds, as it does a large adsorbed molecule, far too high.", "search": "Paths were searched with the potential PET-MAD (PET-MAD-S 1.6, learned from r²SCAN without spin), with D3(BJ) added. From 3 choices of reacting atoms it relaxed 96 poses with the bonds half made, tried to climb from 3 of them to saddles, and drove the bonds from 10 other starts, and found 13 paths, repeats included. 2 of the lowest paths were then tried in DFT. The record gives one that runs downhill from the gas if there is one, and otherwise the lowest, preferring those without side reactions. Each saddle has a negative curvature in DFT, and was followed down on both sides. A lower path, or another reaction altogether, may exist.", "zero_point_terms": "They are harmonic, from the vibrations of 8 atoms at and around the reacting bonds, with all the others held. Each is for r²SCAN+rVV10's own states, and needn't suit a method whose value is between others.", "warnings": "The optimiser's points go through the program's interface for dynamics, which can warn of a trajectory's energy whenever the search jumps to an unrelated structure. A real change of electronic state at a given structure shows against its single point, and is then listed as a doubt."}, "known_errors": ["This sort of step missed our check against measurements. Against 6 measured barriers to the desorption of H₂ from Si, Ge and diamond, and of HCl and HBr from Ge, with zero-point terms added and the lowest of our mechanisms for each, r²SCAN+rVV10 was off by 0.33 eV on average (15% of their mean size), and too high in 4. On the same structures the error was 0.34 eV (15%) in HSE06-D3(BJ), 0.43 eV (19%) in rev-vdW-DF2, 0.49 eV (21%) in RPBE. Of 8 differences over 0.3 eV between those cases, r²SCAN+rVV10 had the right sign in 8, and was off by 0.63 eV (39%) on average. Most of the references rest on desorption peaks with an assumed prefactor, and are uncertain by about 15%. The largest misses, on diamond, are each for one mechanism. ", "In 94 random steps of this kind, a second search with two to four times the tries found a path more than 0.1 eV lower, or one with no barrier, in 6, where barriers averaged 1.0 eV. Six slower ones hadn't ended, and neither search can find a mechanism that wasn't among its routes.", "On our structures, mostly of non-metals, VASP's single points repeated 133 of r²SCAN+rVV10's barriers to 0.008 eV on average (1% of their mean size), and 159 reaction energies to 0.012 eV (1%). A finer k-mesh moved such values by under 0.01 eV on average (under 1%), and by 0.17 eV at most.", "Energies are electronic ones, extrapolated to no smearing, with no zero-point, thermal or entropy terms and no spin–orbit coupling. They hold for this slab and coverage, and the slab's size wasn't varied for this case."], "doubts": ["Some of these results are doubtful; see the notes after them."], "reacting_bonds": {"site_and_mechanism": "the two groups join and leave", "bonds_to_form": ["H159–H160"], "bonds_to_break": ["Si11–H159", "Si12–H160"], "pairs_that_the_search_drew_together": ["Si12–H159"]}, "outcome": "One saddle was found on the path.", "values": [{"quantity": "barrier", "definition": "The energy of the saddle less that of the surface before the step.", "eV": {"r²SCAN+rVV10": 2.25, "HSE06-D3(BJ)": 2.21, "rev-vdW-DF2": 2.09, "RPBE": 2.1}, "agreement": "The slab's 3 methods with dispersion span 0.16 eV, or 7% of r²SCAN+rVV10's value.", "zero_point_term_to_add_eV": {"r²SCAN+rVV10": -0.16}}, {"quantity": "reverse barrier", "definition": "The energy of the saddle less that of the path's end.", "eV": {"r²SCAN+rVV10": 1.04, "HSE06-D3(BJ)": 1.15, "rev-vdW-DF2": 1.02, "RPBE": 1.12}, "agreement": "The slab's 3 methods with dispersion span 0.13 eV, or 12% of r²SCAN+rVV10's value.", "zero_point_term_to_add_eV": {"r²SCAN+rVV10": -0.05}}, {"quantity": "reaction energy", "definition": "The energy of the products apart less that of the surface before the step. It's negative where the step releases energy. The surface after is the lowest of 3 relaxed forms.", "eV": {"r²SCAN+rVV10": 1.23, "HSE06-D3(BJ)": 1.11, "rev-vdW-DF2": 1.1, "RPBE": 0.94}, "agreement": "The slab's 3 methods with dispersion agree on the sign, and span 0.13 eV, or 11% of r²SCAN+rVV10's value. RPBE, without dispersion, has the same sign as r²SCAN+rVV10.", "zero_point_term_to_add_eV": {"r²SCAN+rVV10": -0.15}}, {"quantity": "reaction energy before anything leaves", "definition": "The energy of the path's end less that of the surface before the step.", "eV": {"r²SCAN+rVV10": 1.21, "HSE06-D3(BJ)": 1.06, "rev-vdW-DF2": 1.07, "RPBE": 0.98}, "agreement": "The slab's 3 methods with dispersion agree on the sign, and span 0.15 eV, or 12% of r²SCAN+rVV10's value. RPBE, without dispersion, has the same sign as r²SCAN+rVV10.", "zero_point_term_to_add_eV": {"r²SCAN+rVV10": -0.11}}, {"quantity": "desorption energy of what leaves", "definition": "The energy of the products apart less that of the path's end. It includes the surface's relaxation afterwards, and no barrier to it was searched for.", "eV": {"r²SCAN+rVV10": 0.02, "HSE06-D3(BJ)": 0.05, "rev-vdW-DF2": 0.03, "RPBE": -0.04}, "agreement": "The slab's 3 methods with dispersion agree on the sign, and span 0.03 eV.", "zero_point_term_to_add_eV": {"r²SCAN+rVV10": -0.04}}], "rate_constants": {"about": "log₁₀ of rates in s⁻¹ over one saddle at one site, by harmonic transition-state theory. Each takes its method's energies, and r²SCAN+rVV10's quantum vibrations of the atoms that the zero-point terms cover, with those under 50 cm⁻¹ raised to that. The spread is that of the methods with dispersion. It isn't the whole error, since tunnelling, other paths, anharmonic motion and the other atoms' entropy are left out. None is given where a barrier is too low for the theory, or from a molecule that the method binds by under 3kT. They haven't been checked against measurements, and aren't rates of growth or etching.", "tables": [{"of": "From the surface before the step over the saddle.", "rates": [{"celsius": 400, "log10_per_second": {"r²SCAN+rVV10": -2.2, "HSE06-D3(BJ)": -1.9, "rev-vdW-DF2": -1.0, "RPBE": -1.1}, "spread_in_decades": 1.2}, {"celsius": 600, "log10_per_second": {"r²SCAN+rVV10": 1.5, "HSE06-D3(BJ)": 1.7, "rev-vdW-DF2": 2.4, "RPBE": 2.4}, "spread_in_decades": 0.9}, {"celsius": 800, "log10_per_second": {"r²SCAN+rVV10": 3.8, "HSE06-D3(BJ)": 4.0, "rev-vdW-DF2": 4.6, "RPBE": 4.5}, "spread_in_decades": 0.8}, {"celsius": 1000, "log10_per_second": {"r²SCAN+rVV10": 5.4, "HSE06-D3(BJ)": 5.6, "rev-vdW-DF2": 6.1, "RPBE": 6.0}, "spread_in_decades": 0.7}]}]}, "notes": ["HSE06-D3(BJ)'s values are less sure, since the program warned of the saddle (dispersion reference change)."], "states": {"about": "All of these are r²SCAN+rVV10's, unless a key names another method. An atom's number is its place in the cell, and a bonded neighbour is any atom within about 1.3 times the sum of the covalent radii, which at a saddle can be a mere contact. Energies count from the surface before the step, with any arriving gas far away. An imaginary wavenumber is from DFT's curvature along a direction that the optimiser's model gave, so its size is a lower limit. Stiff vibrations are the harmonic ones above 1300 cm⁻¹, of the atoms around the reacting bonds alone. Bader's charges are left out where their basins were doubtful, and on a slab with covalent bonds between like atoms, where their signs can mislead. Löwdin's are on another scale, and are too positive by the electrons that their orbitals miss, as their mean shows. Atoms' moments are Hirshfeld's. A slab's gap and edges are those of the whole thin slab at its k-points, surface states and underside included, so they aren't the material's own. Those points omit Γ, so they can overstate even the slab's gap, and serve only to compare states. Where a molecule has no bound empty level, its LUMO is a state of its box. The dipole is the whole cell's, and is positive where its positive end is on top.", "in_order": [{"state": "the surface before the step", "is": "a minimum", "energy_eV": 0.0, "lengths_Å": {"H159–H160": 3.5, "Si11–H159": 1.49, "Si12–H160": 1.49, "Si12–H159": 3.28}, "stiff_vibrations_per_cm": [2158, 2173], "bonded_neighbours_Å": {"Si11": "H159 1.49, Si27 2.33, Si12 2.36, Sb23 2.62", "Si12": "H160 1.49, Si28 2.34, Si11 2.36, Si24 2.37", "H159": "Si11 1.49", "H160": "Si12 1.49"}, "loewdin_charges_e": {"Si11": 0.13, "Si12": 0.16, "H159": -0.04, "H160": -0.04, "mean of all atoms": 0.04}, "moments_muB": {"cell": 1.0, "Si11": 0.11, "Si38": 0.11}, "gap_eV": {"r²SCAN+rVV10": 0.26, "HSE06-D3(BJ)": 0.42}, "band_edges_from_the_vacuum_eV": {"r²SCAN+rVV10": {"highest_filled": -3.71, "lowest_empty": -3.44}, "HSE06-D3(BJ)": {"highest_filled": -3.67, "lowest_empty": -3.25}}, "dipole_e_Å": 0.25}, {"state": "the path's start", "is": "a minimum", "energy_eV": 0.0, "lengths_Å": {"H159–H160": 3.5, "Si11–H159": 1.49, "Si12–H160": 1.49, "Si12–H159": 3.28}}, {"state": "the saddle", "is": "a saddle", "energy_eV": 2.25, "lengths_Å": {"H159–H160": 1.02, "Si11–H159": 1.84, "Si12–H160": 1.79, "Si12–H159": 2.42}, "angles_deg": {"Si11–H159–H160": 109, "Si12–H160–H159": 116}, "imaginary_wavenumber_per_cm": 1427, "stiff_vibrations_per_cm": [1385], "bonded_neighbours_Å": {"Si11": "H159 1.84, Si27 2.39, Si12 2.41, Sb23 2.67", "Si12": "H160 1.79, Si28 2.34, Si24 2.37, Si11 2.41", "H159": "Si11 1.84", "H160": "Si12 1.79"}, "loewdin_charges_e": {"Si11": -0.05, "Si12": 0.01, "H159": -0.01, "H160": 0.01, "mean of all atoms": 0.04}, "moments_muB": {"cell": 1.0, "Si12": 0.27, "Si11": 0.24}, "gap_eV": {"r²SCAN+rVV10": 0.63, "HSE06-D3(BJ)": 0.95}, "dipole_e_Å": 0.08}, {"state": "the path's end", "is": "a minimum", "energy_eV": 1.21, "lengths_Å": {"H159–H160": 0.74, "Si11–H159": 3.47, "Si12–H160": 3.66, "Si12–H159": 3.94}, "stiff_vibrations_per_cm": [4403], "bonded_neighbours_Å": {"Si11": "Si27 2.41, Si12 2.44, Sb23 2.62", "Si12": "Si28 2.34, Si24 2.36, Si11 2.44", "H159": "H160 0.74", "H160": "H159 0.74"}, "loewdin_charges_e": {"Si11": -0.17, "Si12": 0.01, "H159": 0.04, "H160": 0.03, "mean of all atoms": 0.04}, "moments_muB": {"cell": 1.0, "Si12": 0.58}, "gap_eV": {"r²SCAN+rVV10": 1.13, "HSE06-D3(BJ)": 1.44}, "dipole_e_Å": 0.06}, {"state": "the surface after the step", "is": "a minimum", "bonded_neighbours_Å": {"Si11": "Si27 2.41, Si12 2.44, Sb23 2.62", "Si12": "Si28 2.34, Si24 2.36, Si11 2.44"}, "loewdin_charges_e": {"Si11": -0.17, "Si12": 0.02, "mean of all atoms": 0.04}, "moments_muB": {"cell": 1.0, "Si12": 0.58}, "gap_eV": {"r²SCAN+rVV10": 1.12, "HSE06-D3(BJ)": 1.43}, "band_edges_from_the_vacuum_eV": {"r²SCAN+rVV10": {"highest_filled": -4.86, "lowest_empty": -3.74}, "HSE06-D3(BJ)": {"highest_filled": -5.01, "lowest_empty": -3.58}}, "dipole_e_Å": 0.05}, {"state": "the leaving gas", "is": "a molecule of H₂", "lengths_Å": {"H159–H160": 0.74}, "stiff_vibrations_per_cm": [4431], "bonded_neighbours_Å": {"H159": "H160 0.74", "H160": "H159 0.74"}, "loewdin_charges_e": {"H159": 0.04, "H160": 0.04, "mean of all atoms": 0.04}, "homo_lumo_gap_eV": {"r²SCAN+rVV10": 10.91, "HSE06-D3(BJ)": 11.49}}]}, "structures": {"about": "Positions in Å of the reacting groups and the atoms that hold them, with the vacuum along +z. The slab is periodic in its plane, so two bonded atoms may be printed a cell apart. The minima and saddles are r²SCAN+rVV10's.", "the path's start": "Si11 8.60 7.95 15.18; Si12 10.95 7.74 15.03; Sb23 7.66 5.77 14.08; Si24 11.45 5.77 13.83; Si27 7.84 9.65 13.78; Si28 11.47 9.63 13.76; H159 8.07 7.97 16.58; H160 11.56 7.75 16.40", "the saddle": "Si11 8.51 7.96 15.43; Si12 10.89 7.73 15.08; Sb23 7.71 5.89 13.95; Si24 11.47 5.80 13.83; Si27 7.82 9.59 13.83; Si28 11.45 9.60 13.78; H159 9.49 8.65 16.83; H160 10.48 8.45 16.66", "the path's end": "Si11 8.34 7.88 15.52; Si12 10.71 7.72 14.96; Sb23 7.76 5.89 13.92; Si24 11.43 5.80 13.81; Si27 7.85 9.54 13.84; Si28 11.44 9.61 13.78; H159 9.59 9.81 18.12; H160 10.32 9.76 17.98"}, "notes_on_the_results": {"doubts": ["The program warned of the electronic state or energy of the saddle (unconfirmed state)."]}, "run_times": ["relaxations with the learned potential PET-MAD and D3(BJ) (160 atoms): 44 s on 8 vCPUs (Intel Xeon).", "search for the step's paths with the learned potential PET-MAD and D3(BJ) (160 atoms): 449 s on 16 vCPUs (Intel Xeon).", "r²SCAN+rVV10 relaxation in our DFT code, with the learned potential PET-MAD choosing the steps, 4 runs (158 to 160 atoms): 236 to 536 s each on 16 vCPUs (AMD EPYC).", "r²SCAN+rVV10 single point in our DFT code, with a search for lower electronic states, 7 runs (158 to 160 atoms): 158 to 544 s each on 16 vCPUs (AMD EPYC).", "r²SCAN+rVV10 search for saddles and their ends in our DFT code, with the learned potential PET-MAD choosing the steps (160 atoms): 2,680 s on 16 vCPUs (AMD EPYC).", "r²SCAN+rVV10 relaxation of a molecule in our DFT code, with the learned potential PET-MAD choosing the steps (2 atoms): 13 s on 8 vCPUs (Intel Xeon).", "r²SCAN+rVV10 single point of a molecule in our DFT code, with a search for lower electronic states (2 atoms): 26 s on 8 vCPUs (Intel Xeon).", "rev-vdW-DF2 single point of a molecule in our DFT code, with a search for lower electronic states (2 atoms): 9 s on 8 vCPUs (AMD EPYC).", "RPBE single point of a molecule in our DFT code, with a search for lower electronic states (2 atoms): 6 s on 8 vCPUs (AMD EPYC).", "HSE06-D3(BJ) single point of a molecule in our DFT code, with a search for lower electronic states (2 atoms): 10 s on 8 vCPUs (AMD EPYC).", "rev-vdW-DF2 single point in our DFT code, with a search for lower electronic states (160 atoms): 282 s on 16 vCPUs (AMD EPYC).", "RPBE single point in our DFT code, with a search for lower electronic states (160 atoms): 219 s on 16 vCPUs (AMD EPYC).", "HSE06-D3(BJ) single point in our DFT code, with a search for lower electronic states (160 atoms): 23 s on one H200.", "rev-vdW-DF2 single points on 3 structures in our DFT code, with a search for lower electronic states (160 atoms): 404 s on 16 vCPUs (AMD EPYC).", "RPBE single points on 3 structures in our DFT code, with a search for lower electronic states (160 atoms): 372 s on 16 vCPUs (Intel Xeon).", "HSE06-D3(BJ) single points on 3 structures in our DFT code, with a search for lower electronic states (160 atoms): 67 s on one H200.", "r²SCAN+rVV10 force constants by finite differences in our DFT code, 4 runs (158 to 160 atoms): 917 to 1,555 s each on 16 vCPUs (AMD EPYC).", "r²SCAN+rVV10 force constants by finite differences in our DFT code (2 atoms): 34 s on 8 vCPUs (Intel Xeon)."]}